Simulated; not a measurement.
{"formula": "CoIn2GeO6", "space_group": "R3", "property": "lattice thermal conductivity", "of": {"temperature_K": 300}, "method": {"name": "the phonons' Boltzmann equation with three-phonon, four-phonon and isotope scattering but none by spins, and wave-like tunnelling between branches, on forces from r²SCAN+U", "program": "The DFT code, phono3py 4.13 and FourPhonon 1.3, with our own scripts for the force constants", "known_error": "In our test of r²SCAN near 300 K on 44 crystals that are bonded in three dimensions, it lay typically 13% above single crystals' measured values and 50% above polycrystals', and one in ten was off by a factor of 2. None of those was a metal or a magnet, or held hydrogen."}, "notes": ["The crystal is taken as perfectly ordered, and any mixing of its elements on one kind of site, as in a solid solution, would usually lower the conductivity, and greatly if their masses differ widely.", "The conductivity is a mean over directions, for the perfect lattice as it is at 0 K, whether or not that survives to this temperature.", "The force constants were fitted to the forces in 70 randomly displaced supercells, with Born charges found by perturbation theory with PBEsol+U, on the crystal as relaxed in that, with a U of 3.32 eV on Co.", "The strongest bonds set the cubic forces' share, which says little of a loosely held atom.", "The carriers' medians are weighted by the heat that each mode carries, and that of the free path needn't be the product of the other two. These medians follow whichever modes still carry the heat, so more scattering can raise them.", "Branches are counted from the lowest at each wavevector.", "The phonons' mesh has 1,089 wavevectors, and a listed mode's share of the heat is that of all its equivalent wavevectors together. The modes nearest Γ also stand for the longer waves that the mesh misses, so their shares, and those of the lowest frequencies, depend on the mesh.", "Tunnelling between branches is in the conductivity, and is left out of the shares of the heat and of the medians.", "An element's sites are numbered in the order in which the structure lists them.", "The heat capacity and the diffusivity too are the vibrations' alone.", "Wavevectors q are in the reciprocal axes of the conventional cell.", "The remaining notes are on the crystal's structure and ground state.", "In our tests on oxides, the gap in r²SCAN with a U missed measured ones by 0.5 eV on average, and was about as often too wide as too narrow.", "r²SCAN+U can choose the wrong magnetic order, or give one to a crystal that really has none."], "values": {"conductivity_W_per_m_K": 9.5, "conductivity_by_axis_W_per_m_K": {"a": 9.6, "b": 9.6, "c": 9.4}, "isotopically_pure_conductivity_W_per_m_K": 9.5, "conductivity_in_100_nm_grains_W_per_m_K": 5.2, "conductivity_by_axis_within_one_100_nm_grain_W_per_m_K": {"a": 5.4, "b": 5.4, "c": 4.9}, "frequency_below_which_heat_is_carried_in_100_nm_grains_cm-1": {"50%": 83, "90%": 198}, "percent_of_heat_by_the_lowest_three_branches_in_100_nm_grains": 77, "lattice_thermal_diffusivity_mm2_per_s": 3.3, "isochoric_heat_capacity_MJ_per_m3_K": 2.86, "heat_carriers": {"median_free_path_nm": 75, "median_speed_km_per_s": 3.1, "median_lifetime_ps": 21, "percent_of_heat_capacity_that_carries_half_the_heat": 0.55}, "frequency_below_which_heat_is_carried_cm-1": {"50%": 61, "90%": 146}, "percent_of_heat_by_frequency_cm-1": {"0 to 25": 9, "25 to 50": 33, "50 to 75": 20, "75 to 100": 20, "100 to 125": 5, "125 to 150": 3, "150 to 175": 2, "175 to 200": 2, "200 to 225": 1, "over 225": 4}, "percent_of_heat_by_branch": {"1": 22, "2": 37, "3": 29, "4": 2, "5": 2, "6": 3, "7 to 30": 7}, "modes_that_carry_the_most_heat": [{"branch": 3, "at": "q = (1/11, 0, 0)", "equivalent_wavevectors": 6, "frequency_cm-1": 45, "speed_km_per_s": 6.7, "lifetime_ps": 52, "percent_of_heat": 8.2}, {"branch": 2, "at": "q = (1/11, 0, 0)", "equivalent_wavevectors": 6, "frequency_cm-1": 23, "speed_km_per_s": 3.5, "lifetime_ps": 110, "percent_of_heat": 4.9}, {"branch": 3, "at": "q = (0, 0, 1/3)", "equivalent_wavevectors": 2, "frequency_cm-1": 48, "speed_km_per_s": 5.8, "lifetime_ps": 84, "percent_of_heat": 4.7}, {"branch": 2, "at": "q = (1/11, 0, 1/3)", "equivalent_wavevectors": 6, "frequency_cm-1": 36, "speed_km_per_s": 3.4, "lifetime_ps": 98, "percent_of_heat": 4.2}, {"branch": 1, "at": "q = (0, 1/11, 1/3)", "equivalent_wavevectors": 6, "frequency_cm-1": 36, "speed_km_per_s": 3.4, "lifetime_ps": 78, "percent_of_heat": 3.3}, {"branch": 3, "at": "q = (1/11, 0, 1/3)", "equivalent_wavevectors": 6, "frequency_cm-1": 64, "speed_km_per_s": 6.0, "lifetime_ps": 21, "percent_of_heat": 2.8}, {"branch": 1, "at": "q = (1/11, 0, 0)", "equivalent_wavevectors": 6, "frequency_cm-1": 20, "speed_km_per_s": 3.1, "lifetime_ps": 75, "percent_of_heat": 2.5}, {"branch": 2, "at": "q = (0, 1/11, 1/3)", "equivalent_wavevectors": 6, "frequency_cm-1": 36, "speed_km_per_s": 3.5, "lifetime_ps": 50, "percent_of_heat": 2.2}], "heat_capacity_weighted_anharmonic_linewidth_percent_of_frequency": 1.8, "cubic_forces_at_classical_thermal_displacements_percent_of_harmonic": 14, "four_phonon_percent_of_heat_carrying_phonons_scattering": 4, "tunnelling_percent_of_conductivity": 3}, "structure": {"cell": {"a": 5.272, "c": 13.888}, "sites": [["Co", "3a", 0, 0, 0], ["In", "3a", 0, 0, 0.2189], ["In", "3a", 0, 0, 0.7239], ["Ge", "3a", 0, 0, 0.5113], ["O", "9b", 0.0212, 0.7274, 0.6026], ["O", "9b", 0.0478, 0.3387, 0.1101]], "relaxed_in": "r²SCAN+U (U = 2.3 eV on Co)", "starting_structure": "a calculated one from the Alexandria database"}, "ground_state": {"method": "r²SCAN+U", "program": "dft", "energy_above_hull_meV_per_atom": 40, "magnetic_order": "antiferromagnetic"}, "notes_on_the_results": {"notes": ["The forces are those of the antiferromagnetic state that was calculated, at 0 K. Its spins or orbitals then have less symmetry than the crystal, so the fit averages the force constants over their domains, and misses the harmonic forces by 0.5%. Heat that the spins carry is left out, and so is their scattering of phonons. That scattering would lower the lattice's part, above all where the spins are disordered. In our test at 300 K, MnF₂, MnO and MnTe, and NiO and Fe₂O₃ with a U, came out at 0.7 to 1.4 times their measured conductivities, but Cr₂O₃ at 3.4 times.", "The conductivity would be 4% higher without four-phonon scattering, and unchanged in the relaxation-time approximation.", "Our own correction for the longest sound waves, which phono3py's mesh samples poorly, gives 15% of the conductivity.", "The grains' walls are taken to scatter every phonon. The conductivity in grains includes 0.29 W/(m K) of tunnelling, which was calculated again with the walls' scattering added to the modes' widths. The values by axis within one grain include tunnelling.", "Tunnelling isn't calculated again for the mean values without four-phonon scattering and with one isotope of each element, but is held at 0.29 W/(m K).", "By the fitted force constants, the lowest optical mode at Γ is 132 cm⁻¹, moving the atoms mostly along c, with 65% of its kinetic energy on In (39% on In1 and 26% on In2), 18% on Co and 12% on Ge; and the lowest mode of the waves that double the cell, at q = (0, 1/2, 1), is 93 cm⁻¹, with 72% of its kinetic energy on In (52% on In1 and 20% on In2), 11% on O and 11% on Co. A mode can be low because its atoms are heavy, so these shares needn't show which atom is held most loosely.", "A separate calculation of its harmonic spectrum, by frozen waves, found no imaginary mode at its own wavevectors."]}, "run_times": {"this_property": ["Drawing of randomly displaced supercells: 3 s on 4 vCPUs (Intel Xeon).", "r²SCAN+U single point, 74 runs (spin-polarised): from 20 s (60 atoms, 12 k-points) to 4.2 min (100 atoms, 18 k-points) on 16 vCPUs, summing to 1.8 h.", "PBEsol+U single point, 4 runs (20 atoms, spin-polarised): from 21 s (24 k-points, light settings) to 43 s (48 k-points) on 4 vCPUs (Intel Xeon), summing to 2.1 min.", "PBEsol+U single point (20 atoms, 168 k-points, spin-polarised): 36 s on 16 vCPUs (Intel Xeon).", "PBEsol+U search for the lowest filling of the orbitals, 2 runs (20 atoms, 12 k-points, spin-polarised, light settings): 15 to 21 s each on 4 vCPUs (Intel Xeon).", "PBEsol+U relaxation (20 atoms, 48 k-points, spin-polarised, 6 steps): 22 s on 16 vCPUs (Intel Xeon).", "PBEsol+U single point with band energies, 2 runs (20 atoms, 168 k-points, spin-polarised): 13 s (bands at 7 k-points) and 74 s (bands at 154 k-points) on 16 vCPUs.", "PBEsol+U DFPT permittivity and Born charges with their ground state (20 atoms, 96 k-points, 384-point k-mesh for the field's response in a reduced basis, spin-polarised): 7.3 min on 32 vCPUs (Intel Xeon).", "phono3py and FourPhonon, phonon Boltzmann transport with three-phonon scattering and randomly sampled four-phonon processes, after a fit of force constants to given forces (10 atoms, 1,089 three-phonon q-points): 4.9 min on 16 vCPUs (AMD EPYC).", "Together these used 35 vCPU-hours."]}}